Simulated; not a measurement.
{"formula": "LaMgAu4In2", "space_group": "R-3m", "property": "optical response and colour of a metal", "method": {"name": "r²SCAN", "program": "dft", "known_error": "In our tests on 21 metals, its reflectance near 633 nm missed the measured one by 4 percentage points in the median, but by 19 to 28 in copper, TiN and AuAl₂, and in an earlier test by 38 in VN."}, "notes": ["The spectrum is that of independent particles, without local fields or spin–orbit coupling. The free electrons' damping isn't calculated, but taken as 0.1 eV. The transitions between bands are smeared by 0.1 eV, and their lifetimes, which would smooth peaks and dips, are left out.", "A reflectance is a flat surface's at normal incidence, and the colour is that of its mirror reflection in daylight. They and ε are means over polarisations. The film is free-standing and has that mean ε, and the sunlight is AM1.5G. The sphere is far smaller than the wavelength, and a value for a range is a mean over photon energy.", "r²SCAN puts the filled d bands of Au too high, so any transitions from them begin too low, in a true metal by some tenths of an eV. r²SCAN misplaces the f levels of La, so the transitions from or to them are unreliable.", "The lowest plasmon is taken as the first energy at which ε₁ rises through zero with an ε₂ under 2, or under 5 if that zero is sharp. The strongest peak of energy loss can lie far higher. Over 8 eV ε₁ often grazes zero, so the plasmon can be many eV wide, and another zero could have counted. Its energy hasn't been tested against measurement."], "values": {"unscreened_plasma_energy_of_free_electrons_eV": 5.33, "least_unscreened_plasma_energy_over_polarisations_eV": 3.86, "polarisation_of_plasmon_and_onset": "across c", "lowest_plasmon_eV": 11.21, "interband_onset_eV": null, "reflectance_percent": {"450 nm": 60, "550 nm": 63, "633 nm": 66, "650 nm": 67}, "permittivity_at_633_nm": {"ε1": -11, "ε2": 18}, "interband_ε2": {"0.5 eV": 79, "0.75 eV": 60, "1 eV": 46, "1.25 eV": 36, "1.5 eV": 24, "2 eV": 18, "3 eV": 10, "5 eV": 5.2}, "plasmonic_quality_−ε1/ε2_at_633_nm": 0.58, "colour_CIELAB": {"L*": 84, "a*": 2, "b*": 3, "C*": 3}, "sunlight_absorbed_by_an_opaque_piece_percent": 30, "daylight_through_a_10_nm_film_percent": 26, "width_of_hyperbolic_range_eV": 0.0, "absorption_of_a_small_sphere_in_water_um2_per_um3": {"400 to 700 nm": 18, "700 to 1350 nm": 3.4}, "mean_interband_ε2_from_800_to_2500_nm": 47}, "structure": {"cell": {"a": 4.674, "c": 27.23}, "sites": [["La", "3a", 0, 0, 0], ["Mg", "3b", 0, 0, 0.5], ["Au", "6c", 0, 0, 0.1365], ["Au", "6c", 0, 0, 0.3947], ["In", "6c", 0, 0, 0.2431]], "relaxed_in": "r²SCAN", "starting_structure": "a calculated one from the Alexandria database"}, "ground_state": {"method": "r²SCAN", "program": "dft", "energy_above_hull_meV_per_atom": 23, "magnetic_order": "none"}, "notes_on_the_results": {"notes": ["The free electrons' plasma energy is 5.33 eV (5.9 across c and 3.9 along c). The plasmon is given for light polarised across c, where the crystal conducts best. With the transitions between bands, the lowest plasmon lies at 11.21 eV, where that polarisation's ε₁ rises through zero and ε₂, with the free electrons' part, is 1.3.", "For light polarised across c, the ε₂ of the transitions between bands is already over 1 at 0.3 eV, the lowest energy that is looked at, so no onset is given. A clear window, in which it stays under 1 just above the plasmon, is looked for only where the plasmon lies under 5 eV.", "At 633 nm, depending on the polarisation, it reflects 65% across c and 68% along c, a contrast of 2 points by the unrounded values.", "The absorption of a small sphere of it in water has no strong, clear peak between 0.5 and 5 eV, but rises to 95 μm² per μm³ by 5 eV. The sphere's plasmon needs ε₁ near −3.5 and a small ε₂.", "From 7.23 eV to 7.86 eV, ε₁ is negative for one polarisation and positive for another. But to count as hyperbolic it has to be larger in size than ε₂ in both, and no such range is 0.05 eV wide. Within that stretch it comes nearest at 7.48 eV, where ε is −0.66 + 2.8i across c and 0.56 + 3.0i along c."]}, "run_times": {"this_property": ["r²SCAN single point with independent-particle optics (8 atoms, 432 k-points, 125 bands, k·p interpolation between the k-points): 98 s on 4 vCPUs (AMD EPYC)."]}}